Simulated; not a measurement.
{"formula": "MgPtPuO6", "space_group": "P-31c", "property": "Bader charges", "method": {"name": "r²SCAN, with Bader's analysis of the density", "program": "our DFT code", "known_error": "In our tests on over 100 crystals, our DFT code's and VASP's mean charges of an element differed by 0.01 e in the median, and by about 0.3 e at most, in perchlorates, where our DFT code's match a calculation with all the electrons."}, "notes": ["A Bader charge is not an oxidation state: in a salt it's usually smaller, and in an alloy it also counts how the atoms share the space.", "Our own script averages the atoms' charges, and gives any maximum of the density on a bond between two like atoms of a non-metal or metalloid to those atoms.", "The values leave out spin–orbit coupling.", "The remaining notes are on the crystal's structure and ground state.", "A partly filled 5f shell has several states in r²SCAN, and a calculation can end in one that is up to 0.1 eV per atom above the lowest, with another gap and another ranking of the magnetic orders.", "r²SCAN puts the filled 5f levels of plutonium too high and the empty ones too low, so the real gap may be much wider than r²SCAN's, as it was by 1.5 to 2 eV in our tests of three dioxides.", "The ground state's two gaps alone don't show whether spin–orbit coupling has inverted the bands.", "With spin–orbit coupling a gap in r²SCAN is usually too narrow, unless the bands are inverted, so it needn't be nearer the real one than the gap without.", "r²SCAN can choose the wrong magnetic order, or give one to a crystal that really has none."], "caution": "The crystal's structure or ground state is in some doubt; see the notes after the results.", "values": {"mean_charges_e": {"Mg": 1.78, "Pt": 1.64, "Pu": 2.62, "O": -1.01}, "mean_basin_volumes_Å3": {"Mg": 4.9, "Pt": 12.2, "Pu": 13.8, "O": 12.7}}, "structure": {"cell": {"a": 5.202, "c": 9.153}, "sites": [["Mg", "2b", 0, 0, 0], ["Pt", "2c", "1/3", "2/3", 0.25], ["Pu", "2d", "2/3", "1/3", 0.25], ["O", "12i", 0.011, 0.3443, 0.1293]], "relaxed_in": "r²SCAN", "starting_structure": "a calculated one from the Alexandria database"}, "ground_state": {"method": "r²SCAN", "program": "our DFT code", "energy_above_hull_meV_per_atom": 80, "magnetic_order": "antiferromagnetic"}, "notes_on_the_results": {"notes": ["The remaining notes are on the crystal's structure and ground state.", "The ground state's moments on plutonium are the spins alone, without the orbital moments that spin–orbit coupling brings. The real moments on plutonium, and their order, may be quite different, or they may vanish."]}, "run_times": {"this_property": ["Our DFT code, r²SCAN single point with Bader charges (18 atoms, 196 k-points, spin-polarised): 53 s on 16 vCPUs (Intel Xeon)."]}}